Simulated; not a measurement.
{"material": "amorphous Zn₀.₈Ta₀.₂O₁.₃ on monolayer WS₂", "family": "amorphous insulators on monolayer channels", "design": {"channel": "WS2", "host": "Zn", "guest": "Ta", "share": 0.2, "nitrogen": 0}, "what": "one cell of amorphous Zn₀.₈Ta₀.₂O₁.₃", "formula": "Ta10Zn40O65", "method": "Quenched from the melt with the learned potential PET-MAD, which also gave the vibrations, and relaxed with its cell in r²SCAN (our DFT code). The gap with vibrations is from one snapshot, so its difference from the gap at rest is noisy. A gap is at Γ. It passes over one filled level for every 20 anions, and up to as many empty ones that are spread over fewer than ten atoms. The optical permittivity is from r²SCAN in VASP.", "check_against_measurements": {"summary": "This method failed its check, against 20 barriers for holes by photoemission on MoS₂ and WS₂ of one or more layers. A change of insulator was 1.31 eV off (root mean square), where 0.5 was allowed and predicting no change gives 1.28. The values were 1.0 eV off, and the worst, one each of TiO₂ and ZnO, 2.5 eV. Three changes of channel on silica were 0.95 eV off, against 0.57. Six conduction edges by internal photoemission were from 0.4 eV too low to 1.4 eV too high. These figures are from before hydrogen was tethered to the anions in the melt. The channel's gap, which the barrier for electrons subtracts, is unchecked, as are the density, the permittivity and the bonds.", "properties": {}}, "caveats": ["By our own rule, a cell is partly crystallised if its cations' strongest Bragg peak is over half a perfect crystal's. Glassy ones have 0.15 to 0.4 of it, and some lie between.", "The hybrid's gaps of these glasses can miss those of real films by about 2 eV either way. Silica's is 9.9 eV against a measured 8.9 (Afanas'ev and Stesmans, 2000)."], "quench_ps": 15.9, "partly_crystallised": false, "density_g_cm3": 6.395, "optical_permittivity_zz": 4.129, "gap_ev": {"r2scan": 2.423, "hse06": 3.658, "dielectric_dependent_pbe0": 4.314, "dielectric_dependent_pbe0_with_vibrations": 4.189}, "cations": {"Ta": {"anions_around": 5.8, "median_bond_angstrom": 1.962}, "Zn": {"anions_around": 4.175, "median_bond_angstrom": 1.995}}, "largest_force_left_ev_angstrom": 0.046, "structure_from_learned_potential": {"lattice_angstrom": [[11.229, 0.0, 0.0], [0.0, 11.229, 0.0], [0.0, 0.0, 11.229]], "sites_fractional": [["O", 0.3281, 0.5602, 0.0716], ["Ta", 0.3945, 0.0074, 0.521], ["O", 0.8018, 0.8897, 0.6027], ["O", 0.8549, 0.731, 0.7735], ["Zn", 0.9229, 0.2379, 0.8523], ["O", 0.6296, 0.2896, 0.7355], ["Zn", 0.034, 0.5995, 0.3594], ["Zn", 0.5123, 0.1545, 0.0779], ["Zn", 0.4753, 0.3372, 0.8156], ["Zn", 0.8661, 0.0561, 0.6147], ["O", 0.9687, 0.3206, 0.1515], ["Zn", 0.5839, 0.6039, 0.8668], ["O", 0.1208, 0.5146, 0.2104], ["Zn", 0.922, 0.7417, 0.6095], ["O", 0.256, 0.6494, 0.7569], ["Zn", 0.786, 0.0423, 0.9119], ["Zn", 0.0252, 0.6085, 0.0878], ["Zn", 0.6048, 0.7737, 0.2877], ["O", 0.7002, 0.1142, 0.5242], ["Zn", 0.7041, 0.9944, 0.1806], ["O", 0.16, 0.4456, 0.8903], ["O", 0.6158, 0.5981, 0.3224], ["Zn", 0.9272, 0.0954, 0.3428], ["O", 0.336, 0.0624, 0.9302], ["O", 0.7044, 0.4006, 0.1735], ["Zn", 0.6971, 0.3275, 0.8976], ["O", 0.9488, 0.7452, 0.4303], ["O", 0.4307, 0.35, 0.1969], ["Zn", 0.8195, 0.4163, 0.3743], ["O", 0.7231, 0.8991, 0.3259], ["O", 0.5682, 0.7636, 0.7917], ["Zn", 0.2399, 0.1475, 0.0527], ["O", 0.9529, 0.2224, 0.5783], ["O", 0.2, 0.3069, 0.1293], ["O", 0.168, 0.0896, 0.6829], ["O", 0.4473, 0.5096, 0.8134], ["O", 0.8988, 0.9269, 0.9819], ["Zn", 0.3412, 0.7271, 0.372], ["Zn", 0.6224, 0.1247, 0.6936], ["O", 0.6376, 0.1624, 0.2209], ["Zn", 0.4471, 0.6888, 0.0958], ["Zn", 0.0779, 0.3517, 0.0115], ["Zn", 0.0683, 0.0444, 0.8239], ["O", 0.3801, 0.5571, 0.3203], ["Ta", 0.6406, 0.2059, 0.3861], ["Ta", 0.5252, 0.5309, 0.4528], ["Zn", 0.1759, 0.3055, 0.7909], ["O", 0.4284, 0.6739, 0.5179], ["O", 0.0079, 0.0194, 0.5026], ["O", 0.7977, 0.2114, 0.9731], ["O", 0.5386, 0.2892, 0.9734], ["Ta", 0.3063, 0.4598, 0.2093], ["O", 0.5809, 0.9878, 0.0633], ["O", 0.6227, 0.5636, 0.5783], ["Zn", 0.0982, 0.5755, 0.7818], ["Ta", 0.0823, 0.3376, 0.2773], ["O", 0.8718, 0.0534, 0.1788], ["O", 0.1702, 0.7177, 0.372], ["O", 0.4883, 0.1205, 0.4037], ["O", 0.0915, 0.2028, 0.9077], ["Ta", 0.0981, 0.857, 0.4384], ["Ta", 0.9748, 0.4042, 0.6052], ["O", 0.9887, 0.7682, 0.1533], ["Zn", 0.8608, 0.5796, 0.8692], ["Zn", 0.9739, 0.8059, 0.8789], ["O", 0.1425, 0.3272, 0.6053], ["O", 0.3671, 0.1011, 0.1721], ["O", 0.0853, 0.8194, 0.6018], ["O", 0.8182, 0.4239, 0.5477], ["Zn", 0.53, 0.9084, 0.9101], ["O", 0.0288, 0.9403, 0.301], ["Zn", 0.5498, 0.4129, 0.0916], ["O", 0.7161, 0.4932, 0.8361], ["Zn", 0.3295, 0.2988, 0.5758], ["Zn", 0.3033, 0.5457, 0.9031], ["O", 0.4408, 0.7942, 0.2436], ["Zn", 0.6897, 0.935, 0.4868], ["Zn", 0.2148, 0.8136, 0.7138], ["O", 0.352, 0.9042, 0.6623], ["O", 0.3355, 0.2736, 0.7483], ["Zn", 0.3657, 0.5614, 0.6603], ["O", 0.0754, 0.1903, 0.3578], ["Ta", 0.9922, 0.9342, 0.1276], ["Ta", 0.1078, 0.1559, 0.5423], ["O", 0.2457, 0.3519, 0.3412], ["Zn", 0.7209, 0.8391, 0.747], ["O", 0.1278, 0.8855, 0.8486], ["Zn", 0.6938, 0.4362, 0.668], ["O", 0.6518, 0.996, 0.8102], ["O", 0.4041, 0.4415, 0.5444], ["O", 0.9403, 0.3852, 0.7684], ["O", 0.2797, 0.1589, 0.4835], ["Zn", 0.802, 0.2509, 0.1476], ["O", 0.8124, 0.239, 0.3473], ["O", 0.0122, 0.4257, 0.41], ["Zn", 0.3365, 0.0968, 0.7686], ["O", 0.4, 0.8286, 0.0024], ["O", 0.5954, 0.3624, 0.4173], ["O", 0.0253, 0.6461, 0.9192], ["O", 0.5221, 0.8994, 0.4984], ["Zn", 0.8517, 0.7722, 0.2924], ["O", 0.8575, 0.5636, 0.2893], ["O", 0.9029, 0.0799, 0.7801], ["Ta", 0.7418, 0.5709, 0.1609], ["O", 0.2571, 0.9293, 0.441], ["O", 0.5836, 0.5838, 0.0532], ["Zn", 0.4251, 0.9401, 0.1506], ["O", 0.731, 0.742, 0.1631], ["O", 0.0185, 0.5668, 0.6283], ["O", 0.138, 0.9924, 0.0767], ["Zn", 0.2557, 0.9084, 0.9599], ["O", 0.4578, 0.1052, 0.643], ["Zn", 0.3508, 0.2035, 0.31], ["Zn", 0.4837, 0.784, 0.6414], ["O", 0.8573, 0.5506, 0.045]]}, "structure_after_r2scan": {"lattice_angstrom": [[11.465, 0.254, 0.012], [0.254, 11.127, 0.15], [0.012, 0.15, 11.13]], "sites_fractional": [["O", 0.3231, 0.5661, 0.0731], ["Ta", 0.392, 0.003, 0.5284], ["O", 0.8037, 0.8888, 0.6011], ["O", 0.8602, 0.7263, 0.7745], ["Zn", 0.9212, 0.2429, 0.8496], ["O", 0.6284, 0.2887, 0.7326], ["Zn", 0.0473, 0.6011, 0.3689], ["Zn", 0.5123, 0.1571, 0.0841], ["Zn", 0.4738, 0.3372, 0.8086], ["Zn", 0.8675, 0.0516, 0.6156], ["O", 0.9728, 0.3223, 0.15], ["Zn", 0.5827, 0.6027, 0.8654], ["O", 0.1196, 0.5182, 0.214], ["Zn", 0.9245, 0.7402, 0.6078], ["O", 0.2535, 0.6448, 0.7548], ["Zn", 0.7901, 0.0453, 0.9095], ["Zn", 0.0199, 0.6085, 0.0893], ["Zn", 0.6014, 0.775, 0.2812], ["O", 0.7028, 0.1109, 0.5236], ["Zn", 0.7056, 0.992, 0.1786], ["O", 0.1689, 0.4411, 0.8899], ["O", 0.6068, 0.5976, 0.316], ["Zn", 0.9291, 0.1018, 0.3433], ["O", 0.322, 0.0654, 0.9335], ["O", 0.7045, 0.3989, 0.1614], ["Zn", 0.69, 0.3263, 0.8986], ["O", 0.9554, 0.743, 0.4286], ["O", 0.4286, 0.3501, 0.1982], ["Zn", 0.8192, 0.4145, 0.3767], ["O", 0.7219, 0.8867, 0.3243], ["O", 0.5741, 0.7659, 0.7896], ["Zn", 0.2363, 0.1442, 0.0624], ["O", 0.9573, 0.2289, 0.5832], ["O", 0.1997, 0.3069, 0.1332], ["O", 0.1726, 0.0867, 0.6871], ["O", 0.4494, 0.5123, 0.8142], ["O", 0.9043, 0.9266, 0.9808], ["Zn", 0.341, 0.7338, 0.3711], ["Zn", 0.621, 0.1229, 0.6921], ["O", 0.637, 0.1589, 0.2236], ["Zn", 0.4434, 0.6884, 0.0947], ["Zn", 0.0803, 0.3522, 0.0085], ["Zn", 0.0689, 0.0452, 0.8266], ["O", 0.3773, 0.5569, 0.3227], ["Ta", 0.6383, 0.2059, 0.3862], ["Ta", 0.5245, 0.5319, 0.4507], ["Zn", 0.1803, 0.3014, 0.7907], ["O", 0.4241, 0.676, 0.5183], ["O", 0.0107, 0.0236, 0.5097], ["O", 0.8, 0.2123, 0.9712], ["O", 0.5353, 0.2893, 0.9723], ["Ta", 0.3049, 0.4639, 0.2133], ["O", 0.5792, 0.9873, 0.065], ["O", 0.6173, 0.5691, 0.5768], ["Zn", 0.1016, 0.5737, 0.7804], ["Ta", 0.0838, 0.3397, 0.2753], ["O", 0.8682, 0.055, 0.176], ["O", 0.175, 0.7203, 0.3719], ["O", 0.4901, 0.1327, 0.4127], ["O", 0.0861, 0.2058, 0.9043], ["Ta", 0.1, 0.8587, 0.4405], ["Ta", 0.9744, 0.4092, 0.6055], ["O", 0.9828, 0.7674, 0.1622], ["Zn", 0.8644, 0.5673, 0.8637], ["Zn", 0.9757, 0.8017, 0.8783], ["O", 0.1407, 0.3275, 0.6052], ["O", 0.3692, 0.1021, 0.1755], ["O", 0.0842, 0.8169, 0.6042], ["O", 0.8202, 0.4331, 0.5503], ["Zn", 0.5399, 0.905, 0.9124], ["O", 0.0237, 0.9464, 0.3051], ["Zn", 0.5473, 0.4113, 0.0928], ["O", 0.7155, 0.4908, 0.8348], ["Zn", 0.3183, 0.3086, 0.5629], ["Zn", 0.3043, 0.5439, 0.9037], ["O", 0.4382, 0.7939, 0.2411], ["Zn", 0.6889, 0.9319, 0.4845], ["Zn", 0.2141, 0.8131, 0.7145], ["O", 0.3507, 0.8934, 0.6593], ["O", 0.3373, 0.279, 0.7402], ["Zn", 0.3673, 0.5619, 0.6584], ["O", 0.0782, 0.191, 0.3598], ["Ta", 0.9908, 0.9342, 0.1293], ["Ta", 0.1089, 0.1555, 0.5449], ["O", 0.2439, 0.3535, 0.3453], ["Zn", 0.7254, 0.8363, 0.7487], ["O", 0.1272, 0.8815, 0.851], ["Zn", 0.6925, 0.4374, 0.667], ["O", 0.6599, 0.994, 0.8144], ["O", 0.4104, 0.4392, 0.5441], ["O", 0.9398, 0.3985, 0.7733], ["O", 0.281, 0.1562, 0.4884], ["Zn", 0.809, 0.2505, 0.146], ["O", 0.8114, 0.2392, 0.3454], ["O", 0.0106, 0.4288, 0.4092], ["Zn", 0.338, 0.1037, 0.7726], ["O", 0.4034, 0.8322, 0.9966], ["O", 0.6016, 0.3675, 0.4166], ["O", 0.029, 0.6403, 0.9205], ["O", 0.5232, 0.9002, 0.4935], ["Zn", 0.8481, 0.7588, 0.292], ["O", 0.8407, 0.5652, 0.2894], ["O", 0.9053, 0.0836, 0.7786], ["Ta", 0.7371, 0.5714, 0.1527], ["O", 0.2527, 0.9302, 0.445], ["O", 0.578, 0.5824, 0.0507], ["Zn", 0.4245, 0.9406, 0.1438], ["O", 0.7196, 0.7431, 0.1495], ["O", 0.0234, 0.5689, 0.6248], ["O", 0.1356, 0.9879, 0.0815], ["Zn", 0.254, 0.9074, 0.9584], ["O", 0.4603, 0.0877, 0.6538], ["Zn", 0.3538, 0.2035, 0.3133], ["Zn", 0.4909, 0.7763, 0.6387], ["O", 0.8577, 0.5529, 0.0425]]}, "run_times": ["r²SCAN and HSE06 on the channel in our DFT code, 2 runs (3 to 12 atoms): 22 to 28 s each on 16 vCPUs (AMD EPYC, Intel Xeon).", "melt, quench and vibrations of the glass with PET-MAD, 6 runs (115 atoms): 2,824 to 3,117 s each on 4 vCPUs (AMD EPYC).", "r²SCAN relaxation of the glass in our DFT code, 6 runs (115 atoms): 147 to 1,244 s each on 16 vCPUs (AMD EPYC, Intel Xeon).", "levels of the glass in our DFT code, once with HSE06 and twice with dielectric-dependent PBE0, 6 runs (115 atoms): 307 to 850 s each on 16 vCPUs (AMD EPYC, Intel Xeon).", "melt and quench of the film with PET-MAD, 16 runs (150 atoms): 2,291 to 3,642 s each on 4 vCPUs (AMD EPYC).", "relaxation of the sheet on the film with PET-MAD and D3, 16 runs (186 atoms): 314 to 884 s each on 4 vCPUs (AMD EPYC, Intel Xeon).", "r²SCAN+rVV10 relaxation of the stack in our DFT code, 16 runs (186 atoms): 72 to 226 s each on 16 vCPUs (AMD EPYC, Intel Xeon)."]}